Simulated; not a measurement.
{"formula": "CaRhF6", "space_group": "P312", "property": "orbital make-up of the electronic states", "method": {"name": "r²SCAN, with Löwdin's projections of the states", "program": "our DFT code", "known_error": "In our tests on 61 crystals, our DFT code and VASP agreed within 0.05 eV on a centre and 1 point on a share nine times in ten, but another choice of orbitals often changes a share by 10 to 60% of itself, and typically moves a centre by 0.1 eV, or by 0.3 for an early metal's d and 0.7 for a metal's p."}, "notes": ["Our DFT code projects the states on free atoms' orbitals, made orthogonal by Löwdin's method, and our own script averages over energy, so counts and shares are approximate.", "A shell's centre is the mean energy of the middle 80% of its filled states, over all its element's atoms, and its marks are the means around their 10% and 90% points. Its count includes its share of the bonds, so a formally empty shell has one too.", "What a shell has below the lowest energy that is counted, as in the 2s bands of N, O and F, is left out, so its count can be short.", "Energies are from the valence-band top, and states are counted down to −12 eV. A shell may have gaps between its marks, so its centre is a mean and needn't be a level. Weight in a distant band can pull a mark far out, and the centre too.", "The shares of the highest filled and the lowest empty state are means over any states that are degenerate with them. Those within 0.3 eV can differ, since a flatter band nearby can outweigh that state.", "The rest of the states lies in shells that aren't named, such as most elements' outer s, or in no orbital, as between the atoms. Most metals' empty p shells aren't projected on, so their neighbours' counts and shares take in part of that weight.", "The empty d shell of Ca is projected on for the shares, and not for the counts.", "The d shell of Ca is wide enough to take in part of the neighbours' states, so its weight in the filled states can be too high.", "The remaining notes are on the crystal's structure and ground state.", "r²SCAN can choose the wrong magnetic order, or give one to a crystal that really has none."], "caution": "The crystal's structure or ground state is in some doubt; see the notes after the results.", "values": {"filled_shells": {"Rh 4d": {"electrons_per_atom": 6.6, "centre_eV": -3.3, "lower_mark_eV": -6.4, "upper_mark_eV": -0.1}, "F 2p": {"electrons_per_atom": 5.6, "centre_eV": -3.65, "lower_mark_eV": -5.7, "upper_mark_eV": -2.1}}, "shares_within_0.3_eV_of_the_valence_band_top_percent": {"Rh 4d": 63, "F 2p": 35, "Ca 3d": 1, "the rest": 1}, "shares_within_0.3_eV_of_the_conduction_band_bottom_percent": {"Rh 4d": 67, "F 2p": 31, "Ca 3d": 1, "the rest": 1}, "shares_of_the_highest_filled_state_percent": {"Rh 4d": 61, "F 2p": 38, "the rest": 1}, "shares_of_the_lowest_empty_state_percent": {"Rh 4d": 69, "F 2p": 28, "Ca 3d": 1, "the rest": 2}}, "structure": {"cell": {"a": 5.153, "c": 4.983}, "sites": [["Ca", "1a", 0, 0, 0], ["Rh", "1d", "1/3", "2/3", 0.5], ["F", "6l", 0.0335, 0.3677, 0.2725]], "relaxed_in": "r²SCAN", "starting_structure": "a calculated one from the Alexandria database"}, "ground_state": {"method": "r²SCAN", "program": "our DFT code", "energy_above_hull_meV_per_atom": 0, "magnetic_order": "antiferromagnetic"}, "notes_on_the_results": {"notes": ["The remaining notes are on the crystal's structure and ground state.", "Without a U, the gap in r²SCAN of a compound with moments on an open d shell can be several times too narrow.", "The ground state leaves out spin–orbit coupling, which is strong on Rh, and can change or remove the moments, and with them the order and any gap."]}, "run_times": {"this_property": ["Our DFT code, r²SCAN single point with density of states, 2 runs (16 atoms, 147 k-points, 1,014-point k-mesh for the density of states, spin-polarised): 47 to 55 s each on 16 vCPUs (AMD EPYC).", "Of these, the runs added for the analysis of the shells (methods run: r²SCAN) used 13 vCPU-minutes.", "Of these, the runs added for the analysis of the band edges (methods run: r²SCAN) used 15 vCPU-minutes.", "A calculation may also rest on runs that weren't added for it."]}}